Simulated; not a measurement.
{"formula": "Rb3NaCo2Cl8", "space_group": "P-3m1", "property": "relaxed structure and formation energy", "method": {"name": "r²SCAN+U+rVV10 (U = 2.3 eV on Co)", "program": "dft", "known_error": "On oxides and halides with a U in our tests, it missed measured formation enthalpies by 0.03 eV per atom and volumes by 2% on average. Its competing phases and elements may have used any of our builds. Put on one zero, their energies agreed within 0.13 meV per atom in nine of ten, but about one magnetic run in fifty ended in another state."}, "notes": ["A learned potential took the relaxation's first steps, and DFT finished it. No distortion of lower symmetry was looked for, except any that an order of spins or orbitals brings, so the crystal may be unstable against one.", "The hull is built from a list of measured and predicted phases of these elements, in the same method. Most of those were relaxed by a learned potential and then loosely by DFT, which in a few left the potential's cell as it was.", "The energies of the metals with a U, and of O₂, F₂ and Cl₂, each have a shift that is fitted to measured formation enthalpies.", "A label such as Rb1 counts that element's sites, in the structure's order.", "The formation energy is relative to bcc Rb, bcc Na, Co's fitted energy and Cl₂'s fitted energy.", "Our list of phases has no other structure of this formula, so none was compared.", "Its gap is called direct or indirect in the zone of the magnetic cell, which is twice as large as the crystal's primitive cell and folds its bands.", "In our tests on five chlorides and bromides, the gap in r²SCAN with a U was up to 1.5 eV too narrow.", "r²SCAN+U+rVV10 can choose the wrong magnetic order, or give one to a crystal that really has none."], "caution": "Some of these results are doubtful; see the notes after them.", "structure": {"cell": {"a": 7.13, "c": 9.104}, "sites": [["Rb", "1a", 0, 0, 0], ["Rb", "2d", "1/3", "2/3", 0.3794], ["Na", "1b", 0, 0, 0.5], ["Co", "2d", "1/3", "2/3", 0.7951], ["Cl", "2d", "1/3", "2/3", 0.039], ["Cl", "6i", 0.1663, 0.8337, 0.6896]], "relaxed_in": "r²SCAN+U+rVV10 (U = 2.3 eV on Co)", "before_relaxation": {"source": "a calculated one from the Alexandria database", "space_group": "P-3m1", "cell": {"a": 7.35, "c": 9.291}, "sites": [["Rb", "1a", 0, 0, 0], ["Rb", "2d", "1/3", "2/3", 0.3639], ["Na", "1b", 0, 0, 0.5], ["Co", "2d", "1/3", "2/3", 0.7836], ["Cl", "2d", "1/3", "2/3", 0.0211], ["Cl", "6i", 0.1695, 0.8305, 0.6872]]}}, "values": {"formation_energy_eV_per_atom": -1.713, "energy_above_hull_meV_per_atom": 29, "band_gap_eV": 3.52, "gap_is_direct": false, "least_direct_gap_eV": 3.57, "density_g_per_cm3": 2.82, "volume_Å3_per_atom": 28.63, "magnetic_order": "antiferromagnetic", "kind_of_order_is_decided_in_this_method": true, "net_moment_μB_per_formula_unit": 0.0, "dimensions_of_bonding": 3, "is_polar": false, "nearest_neighbours_Å": {"Co–Cl": 2.22, "Na–Cl": 2.68, "Rb–Cl": 3.1}, "neighbours": {"Rb1": "12 Cl (6 at 3.49 and 6 at 4.13 Å) [distorted RbCl₁₂ icosahedron]", "Rb2": "10 Cl (1 at 3.10, 3 at 3.50 and 6 at 3.62 Å)", "Na": "6 Cl at 2.68 Å [NaCl₆ octahedron, angles 83 to 97°]", "Co": "4 Cl (1 at 2.22 and 3 at 2.28 Å) [CoCl₄ tetrahedron, angles 103 to 115°]", "Cl1": "1 Co at 2.22 Å and 4 Rb (1 at 3.10 and 3 at 4.13 Å)", "Cl2": "1 Co at 2.28 Å, 1 Na at 2.68 Å and 4 Rb (1 at 3.49, 1 at 3.50 and 2 at 3.62 Å)"}, "shortest_distances_of_other_pairs_Å": {"Rb–Co": 3.78}, "lowest_mixture_of_other_formulas": [{"formula": "RbCoCl3", "space_group": "P6_3/mmc", "share_of_atoms": 0.536, "formation_energy_eV_per_atom": -1.568, "structure_is_from": "the Materials Project"}, {"formula": "Rb3CoCl5", "space_group": "I4/mcm", "share_of_atoms": 0.321, "formation_energy_eV_per_atom": -1.879, "structure_is_from": "the Materials Project"}, {"formula": "NaCl", "space_group": "Fm-3m", "share_of_atoms": 0.143, "formation_energy_eV_per_atom": -2.091, "structure_is_from": "the Materials Project"}], "energy_above_that_mixture_meV_per_atom": 29}, "notes_on_the_results": {"notes": ["Through its 6 Cl, Na shares corners with 6 Co. Through its 4 Cl, Co shares corners with 3 Na. That count leaves out Rb.", "Occupations of the d shells' natural orbitals, out of 1 for each spin, with U = 2.3 eV on Co: Co, majority 1.00 × 4, 0.99 and minority 0.99 × 2, 0.11 × 3.", "The electrons with a U may settle in several states, and this is the lowest that a search found in this cell."]}, "run_times": {"relaxation_and_ground_state": ["The learned potential PET-OMat, first guess at the structure, which DFT may not use (14 atoms): 9 s on 4 vCPUs (Intel Xeon).", "r²SCAN+U+rVV10 single point, 10 runs: from 4 s (14 atoms, 18 k-points, light settings) to 21 s (28 atoms, 9 k-points, spin-polarised, light settings) on 4 vCPUs, summing to 2.3 min.", "r²SCAN+U+rVV10 single point, 9 runs (spin-polarised): from 5 s (28 atoms, 8 k-points, light settings) to 31 s (28 atoms, 18 k-points, light settings) on 16 vCPUs, summing to 2.0 min.", "r²SCAN+U+rVV10 search for the lowest filling of the orbitals, 2 runs (spin-polarised, light settings): 21 s (28 atoms, 4 k-points) and 41 s (14 atoms, 9 k-points) on 4 vCPUs (AMD EPYC).", "r²SCAN+U+rVV10 relaxation (14 atoms, 36 k-points, spin-polarised, 6 steps): 11 s on 16 vCPUs (Intel Xeon).", "r²SCAN+U+rVV10 single point with band energies, 2 runs (28 atoms, 72 k-points, spin-polarised): 40 s (bands at 60 k-points) and 70 s (bands at 39 k-points) on 16 vCPUs.", "Together these used 79 vCPU-minutes."]}}